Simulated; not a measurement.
{"formula": "Na3Tl2CaO6", "space_group": "C2/m", "property": "band gap", "method": {"name": "HSE06, without phonons or spin–orbit coupling", "program": "The DFT code, with its own PAW data", "known_error": "We have no test on such magnets, and in our tests on 44 magnetic insulators of 3d metals HSE06 missed the measured gap by 0.7 eV on average."}, "notes": ["HSE06 with spin–orbit coupling isn't set up here for magnets.", "Spin–orbit coupling, which is left out, may change this gap.", "The remaining notes are on the crystal's structure and ground state.", "Without a U, r²SCAN can turn an insulating oxide or halide with moments into a metal.", "r²SCAN can give a metal moments that are too large, or that the real one lacks, and can choose the wrong order."], "caution": "The crystal's structure or ground state is in some doubt; see the notes after the results.", "structure": {"cell": {"a": 5.778, "b": 10.106, "c": 5.852, "beta": 108.96}, "sites": [["Na", "2a", 0, 0, 0], ["Na", "4g", 0, 0.3323, 0], ["Tl", "4h", 0, 0.1653, 0.5], ["Ca", "2d", 0, 0.5, 0.5], ["O", "4i", 0.2332, 0, 0.7301], ["O", "8j", 0.2507, 0.3279, 0.7245]], "relaxed_in": "r²SCAN", "starting_structure": "a calculated one from the Alexandria database"}, "values": {"band_gap_eV": 0.4, "gap_type": null, "least_direct_gap_eV": null, "band_gap_with_spin_orbit_eV": null, "sizes_of_the_largest_moments_within_atomic_spheres_μB": {"O": 0.28}}, "ground_state": {"method": "r²SCAN", "program": "dft", "energy_above_hull_meV_per_atom": 54, "band_gap_eV": 0.0, "band_gap_with_spin_orbit_eV": 0.0, "magnetic_order": "ferromagnetic", "kind_of_order_is_decided_in_this_method": false}, "notes_on_the_results": {"notes": ["By itself the majority spin has a gap of 2.90 eV, and the minority spin one of 0.40.", "The band edges were sought over the whole zone, but the least direct gap wasn't.", "HSE06's state is the lowest that the DFT code found in a search among other orbitals, spin states and valences, in the ground state's cell and magnetic order.", "It lies 1.9 meV per atom below the state that HSE06 reaches without a search, which over the whole zone has no gap, or one under 0.05 eV.", "So the result hangs on a very small difference in energy.", "Atoms of O whose moments are alike in size in r²SCAN, at about 0.18 μB, have from 0.04 to 0.28 μB in it.", "Its electrons have less symmetry than the structure, which wasn't relaxed in that state.", "A distortion would probably widen the gap.", "The search can miss a lower state, and doesn't try orders of the charges or orbitals that need a larger cell.", "The gap is from a k-mesh of 125 points, and changes by under 1% on one of 343.", "The remaining notes are on the crystal's structure and ground state.", "The magnetic order is undecided, since the lowest states are too close to rank with confidence.", "The ground state's Fermi level lies about 0.3 eV below a gap of about 1.5 eV, with 1 hole between them for every 12 atoms."]}, "run_times": {"this_property": ["HSE06 single point (12 atoms, 5×5×5 k-mesh, spin-polarised): 2.5 min on 16 vCPUs (Intel Xeon).", "HSE06 search for a lower state of the electrons (12 atoms, 5×5×5 k-mesh, spin-polarised): 12 min on 16 vCPUs (Intel Xeon).", "HSE06 single point with a search for the band edges (12 atoms, 5×5×5 k-mesh, spin-polarised): 1.8 min on 16 vCPUs (Intel Xeon).", "HSE06 single point with a search for the band edges, on a denser k-mesh (12 atoms, 7×7×7 k-mesh, spin-polarised): 6.5 min on 16 vCPUs (Intel Xeon).", "HSE06 single point, repeated for the band edges of the state without a search (12 atoms, 5×5×5 k-mesh, spin-polarised): 3.2 min on 16 vCPUs (Intel Xeon).", "HSE06 single point for the band edges of the state without a search (12 atoms, 5×5×5 k-mesh, spin-polarised): 2.6 min on 16 vCPUs (Intel Xeon).", "Together these used 7.5 vCPU-hours."]}}